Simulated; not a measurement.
{"material": "CuPd(110) on HfO₂(001) (tetragonal zirconia structure)", "family": "metal films on oxides and halides", "design": {"metal": "CuPd(110)", "substrate": "t-HfO2(001)"}, "interface": "CuPd(110) on HfO₂(001) (tetragonal zirconia structure)", "metal_structure": "caesium chloride", "model": "A clean film on a clean face, at 0 K. It is strained to a common cell with at least six of its atoms to a layer, and never to a smaller one or a multiple of that, even where the two lattices match, so it usually meets the face at many different sites. The work of adhesion is the work to part them, or twice the metal's surface energy if that is less. The contact angle follows from it by the Young–Dupré equation.", "method": "r²SCAN+rVV10 with PAW at 450 eV, in the DFT code. The learned potential PET-MAD searched for the face's reconstruction and the film's placing, and DFT relaxed the lowest that it found, with the ceramic's lower half held and the film's outer layers rigid. There is no dipole correction. Each material's crystal and surface energy, and an insulator's band edges, were calculated once beforehand, and aren't among this design's timed runs.", "check_against_measurements": {"summary": "The work of adhesion was compared with published wetting, mostly read at second hand (Harding 1970, Ogino 1973, Li 1992, Gladkikh 2015, and others). Nearly all is of liquid drops, whose works were divided by 0.78, the median ratio of the liquids' measured tensions to the calculated surface energies. On 46 pairs, changes were 0.73 J/m² off, against 0.84 for predicting none, but changes of substrate alone were no better than predicting none, and Fe, Co and Ni on silica came out about 1 J/m² too low. So the least change is supported only for a change of metal. A single contact angle, fitted to all pairs, does better, at 0.60. Pairs that reacted in the laboratory were left out, though some are allowed here, such as Ti on MgO. The angle was not scored, and the height and the barrier are unchecked. Three pairs that were found later, on Y₂O₃ and BaTiO₃, were missed by 0.4 to 0.6 J/m², and leave those figures nearly as they are. Only 16 of the listed crystals were compared, so the rest are unchecked, as are films of Sb, Bi and compounds.", "properties": {"work of adhesion": {"bar": "missed, with an error in a change of 0.73 J/m² where at most 0.45 was allowed, and 73% of signs right where 80% were needed", "least_change_taken_as_resolved": "0.8 J/m²"}}, "failed": {"a work of adhesion's change between two substrates": "an error in a change of 0.68 J/m², against a bar of 0.45 and 0.60 for predicting no change"}}, "warnings": ["The film is perfectly ordered, and none of its elements is let gather at a face. Its contact angle is only formal."], "work_of_adhesion_J_per_m2": 1.26, "work_to_part_J_per_m2": 1.26, "work_to_part_before_sides_relax_J_per_m2": 1.51, "work_to_part_by_PET_MAD_J_per_m2": 0.88, "given_back_as_sides_relax_J_per_m2": {"film": 0.03, "ceramic": 0.22}, "contact_angle_degrees": 111, "metal_surface_energy_J_per_m2": 1.95, "ceramic_surface_energy_mean_of_both_faces_J_per_m2": 1.74, "first_layer_above_highest_ceramic_atom_angstrom": 1.97, "first_layer_to_nearest_ceramic_atom": {"Cu–O": {"least_angstrom": 1.96, "mean_angstrom": 2.34, "film_atoms": 6, "film_atoms_near_the_least": 4, "near_means_within_angstrom": 0.35}, "Cu–Hf": {"least_angstrom": 3.02, "mean_angstrom": 3.22, "film_atoms": 6, "film_atoms_near_the_least": 4, "near_means_within_angstrom": 0.35}, "Pd–O": {"least_angstrom": 2.14, "mean_angstrom": 2.65, "film_atoms": 6, "film_atoms_near_the_least": 2, "near_means_within_angstrom": 0.35}, "Pd–Hf": {"least_angstrom": 2.81, "mean_angstrom": 3.25, "film_atoms": 6, "film_atoms_near_the_least": 2, "near_means_within_angstrom": 0.35}}, "in_the_top_angstrom_of_a_cell_of_the_bare_face": "1 O and 1 Hf", "area_angstrom2": 76.4, "film_principal_strains": [0.042, -0.0176], "angle_as_laid_between_film_shortest_in_plane_bond_and_face_shortest_repeat_degrees": 26.6, "k_mesh": [5, 2, 1], "electron_barrier_with_HSE06_edges_eV": 2.07, "ceramic_HSE06_gap_on_its_mesh_eV": 6.36, "barrier_range_over_the_middle_atoms_eV": 0.46, "barrier_definition": "The bulk's HSE06 conduction edge, lined up on the electrostatic potential at the slab's middle atoms, less the slab's r²SCAN+rVV10 Fermi level. The range is the span of those atoms' line-ups. That span is between single sites of a thin, relaxed slab, and isn't the mean's error. In 173 test designs the innermost atoms alone moved the mean by at most about 0.25 eV.", "bulk_HSE06_and_r2SCAN_edges_seconds_on_16_CPUs": 11, "crystals": ["CuPd is indexed in Pm-3m, with a = 2.966 Å, as DFT relaxed it. It started from the Crystallography Open Database's entry 9008813, which PET-MAD relaxed first."], "structure_relaxed_by_PET_MAD": {"cell_angstrom": [[3.569, 3.569, 0.0], [-10.706, 10.706, 0.0], [0.0, 0.0, 29.103]], "elements": ["O", "O", "O", "O", "O", "O", "Hf", "Hf", "Hf", "Hf", "Hf", "Hf", "O", "O", "O", "O", "O", "O", "O", "O", "O", "O", "O", "O", "Hf", "Hf", "Hf", "Hf", "Hf", "Hf", "O", "O", "O", "O", "O", "O", "O", "O", "O", "O", "O", "O", "Hf", "Hf", "Hf", "Hf", "Hf", "Hf", "O", "O", "O", "O", "O", "O", "O", "O", "O", "O", "O", "O", "Hf", "Hf", "Hf", "Hf", "Hf", "Hf", "O", "O", "O", "O", "O", "O", "Pd", "Pd", "Pd", "Pd", "Pd", "Pd", "Cu", "Cu", "Cu", "Cu", "Cu", "Cu", "Pd", "Pd", "Pd", "Pd", "Pd", "Pd", "Cu", "Cu", "Cu", "Cu", "Cu", "Cu", "Pd", "Pd", "Pd", "Pd", "Pd", "Pd", "Cu", "Cu", "Cu", "Cu", "Cu", "Cu", "Pd", "Pd", "Pd", "Pd", "Pd", "Pd", "Cu", "Cu", "Cu", "Cu", "Cu", "Cu"], "positions_angstrom": [[-5.413, 7.14, 5.5], [-5.413, 10.708, 5.5], [-1.844, 3.571, 5.5], [-1.844, 7.14, 5.5], [-8.982, 10.708, 5.5], [1.724, 3.571, 5.5], [-3.631, 10.708, 6.44], [-7.2, 10.708, 6.44], [-0.062, 7.139, 6.44], [-3.631, 7.139, 6.44], [3.506, 3.571, 6.44], [-0.062, 3.571, 6.44], [-7.196, 8.924, 7.374], [-7.196, 12.492, 7.374], [-3.628, 5.355, 7.374], [-3.628, 8.924, 7.374], [-0.059, 1.786, 7.374], [-0.059, 5.355, 7.374], [-5.396, 7.139, 8.092], [-5.396, 10.708, 8.092], [-1.828, 3.57, 8.092], [-1.828, 7.139, 8.092], [-8.965, 10.708, 8.092], [1.741, 3.57, 8.092], [-5.349, 8.923, 9.068], [-8.918, 8.923, 9.068], [-1.78, 5.355, 9.068], [-5.349, 5.355, 9.068], [-8.918, 12.492, 9.068], [-1.78, 1.786, 9.068], [-7.137, 8.922, 10.091], [-7.137, 12.49, 10.091], [-3.569, 5.353, 10.091], [-3.569, 8.922, 10.091], [0.0, 1.784, 10.091], [0.0, 5.353, 10.091], [-5.343, 7.143, 10.74], [-5.336, 10.771, 10.743], [-1.796, 3.495, 10.746], [-1.786, 7.121, 10.742], [-8.934, 10.659, 10.74], [1.8, 3.604, 10.74], [-7.118, 7.24, 11.697], [-7.143, 10.74, 11.651], [-3.583, 3.43, 11.703], [-3.565, 7.119, 11.712], [-10.706, 10.687, 11.729], [0.011, 3.497, 11.652], [-6.751, 9.027, 12.656], [-7.388, 12.467, 12.646], [-3.604, 5.246, 12.678], [-3.505, 8.998, 12.677], [0.273, 1.772, 12.646], [-0.356, 5.212, 12.663], [-5.153, 7.153, 13.446], [-5.089, 10.943, 13.495], [-2.019, 3.3, 13.495], [-1.947, 7.088, 13.445], [-8.923, 10.533, 13.529], [1.822, 3.705, 13.53], [-5.203, 9.026, 14.204], [-5.216, 12.513, 14.714], [-1.908, 5.216, 14.206], [-1.772, 8.906, 14.264], [1.797, 1.767, 14.229], [1.675, 5.297, 14.709], [-6.83, 9.13, 15.364], [-7.159, 12.413, 15.24], [-3.631, 5.195, 15.32], [-3.478, 9.053, 15.318], [0.048, 1.842, 15.24], [-0.278, 5.112, 15.364], [-6.814, 16.355, 17.342], [-14.567, 26.446, 17.342], [-9.632, 16.935, 17.376], [-12.178, 21.638, 17.408], [-9.212, 21.158, 17.404], [-15.312, 22.3, 17.378], [-7.953, 18.832, 17.239], [-5.006, 18.099, 17.395], [-10.924, 19.294, 17.273], [-13.425, 23.975, 17.241], [-10.468, 23.503, 17.27], [-16.373, 24.705, 17.388], [-6.547, 18.424, 19.42], [-7.119, 14.257, 19.481], [-9.461, 19.011, 19.376], [-11.917, 23.778, 19.378], [-12.476, 19.61, 19.372], [-14.838, 24.368, 19.42], [-8.279, 16.608, 19.453], [-5.336, 16.044, 19.405], [-7.695, 20.819, 19.408], [-13.686, 21.973, 19.413], [-10.69, 21.392, 19.452], [-13.1, 26.175, 19.451], [-6.822, 16.345, 21.506], [-14.554, 26.456, 21.506], [-9.795, 16.94, 21.506], [-12.174, 21.698, 21.506], [-9.201, 21.103, 21.506], [-15.148, 22.293, 21.506], [-8.011, 18.724, 21.506], [-5.037, 18.13, 21.506], [-10.985, 19.319, 21.506], [-13.364, 24.077, 21.506], [-10.39, 23.482, 21.506], [-16.338, 24.672, 21.506], [-6.524, 18.427, 23.603], [-7.119, 14.264, 23.603], [-9.498, 19.022, 23.603], [-11.877, 23.78, 23.603], [-12.472, 19.616, 23.603], [-14.851, 24.374, 23.603], [-8.308, 16.643, 23.603], [-5.335, 16.048, 23.603], [-7.714, 20.806, 23.603], [-13.661, 21.996, 23.603], [-10.688, 21.401, 23.603], [-13.066, 26.159, 23.603]]}, "structure_relaxed_by_DFT": {"cell_angstrom": [[3.569, 3.569, 0.0], [-10.706, 10.706, 0.0], [0.0, 0.0, 29.103]], "elements": ["O", "O", "O", "O", "O", "O", "Hf", "Hf", "Hf", "Hf", "Hf", "Hf", "O", "O", "O", "O", "O", "O", "O", "O", "O", "O", "O", "O", "Hf", "Hf", "Hf", "Hf", "Hf", "Hf", "O", "O", "O", "O", "O", "O", "O", "O", "O", "O", "O", "O", "Hf", "Hf", "Hf", "Hf", "Hf", "Hf", "O", "O", "O", "O", "O", "O", "O", "O", "O", "O", "O", "O", "Hf", "Hf", "Hf", "Hf", "Hf", "Hf", "O", "O", "O", "O", "O", "O", "Pd", "Pd", "Pd", "Pd", "Pd", "Pd", "Cu", "Cu", "Cu", "Cu", "Cu", "Cu", "Pd", "Pd", "Pd", "Pd", "Pd", "Pd", "Cu", "Cu", "Cu", "Cu", "Cu", "Cu", "Pd", "Pd", "Pd", "Pd", "Pd", "Pd", "Cu", "Cu", "Cu", "Cu", "Cu", "Cu", "Pd", "Pd", "Pd", "Pd", "Pd", "Pd", "Cu", "Cu", "Cu", "Cu", "Cu", "Cu"], "positions_angstrom": [[-5.413, 7.14, 5.5], [-5.413, 10.708, 5.5], [-1.844, 3.571, 5.5], [-1.844, 7.14, 5.5], [-8.982, 10.708, 5.5], [1.724, 3.571, 5.5], [-3.631, 10.708, 6.44], [-7.2, 10.708, 6.44], [-0.062, 7.139, 6.44], [-3.631, 7.139, 6.44], [3.506, 3.571, 6.44], [-0.062, 3.571, 6.44], [-7.196, 8.924, 7.374], [-7.196, 12.492, 7.374], [-3.628, 5.355, 7.374], [-3.628, 8.924, 7.374], [-0.059, 1.786, 7.374], [-0.059, 5.355, 7.374], [-5.396, 7.139, 8.092], [-5.396, 10.708, 8.092], [-1.828, 3.57, 8.092], [-1.828, 7.139, 8.092], [-8.965, 10.708, 8.092], [1.741, 3.57, 8.092], [-5.349, 8.923, 9.068], [-8.918, 8.923, 9.068], [-1.78, 5.355, 9.068], [-5.349, 5.355, 9.068], [-8.918, 12.492, 9.068], [-1.78, 1.786, 9.068], [-7.137, 8.922, 10.091], [-7.137, 12.49, 10.091], [-3.569, 5.353, 10.091], [-3.569, 8.922, 10.091], [0.0, 1.784, 10.091], [0.0, 5.353, 10.091], [-5.343, 7.145, 10.718], [-5.335, 10.786, 10.736], [-1.797, 3.484, 10.738], [-1.788, 7.124, 10.717], [-8.936, 10.659, 10.712], [1.803, 3.609, 10.713], [-7.113, 7.261, 11.721], [-7.155, 10.752, 11.66], [-3.588, 3.43, 11.722], [-3.565, 7.129, 11.717], [-10.704, 10.696, 11.74], [0.023, 3.503, 11.663], [-6.718, 9.048, 12.626], [-7.394, 12.48, 12.617], [-3.62, 5.258, 12.648], [-3.499, 9.002, 12.648], [0.268, 1.774, 12.617], [-0.4, 5.211, 12.629], [-5.172, 7.166, 13.42], [-5.048, 10.966, 13.489], [-2.066, 3.293, 13.49], [-1.945, 7.092, 13.418], [-8.91, 10.542, 13.484], [1.787, 3.709, 13.484], [-5.19, 9.044, 14.204], [-5.203, 12.536, 14.724], [-1.931, 5.216, 14.205], [-1.777, 8.913, 14.25], [1.79, 1.772, 14.226], [1.651, 5.288, 14.72], [-6.815, 9.233, 15.304], [-7.148, 12.444, 15.165], [-3.648, 5.198, 15.279], [-3.473, 9.059, 15.279], [0.024, 1.803, 15.167], [-0.304, 5.023, 15.304], [-6.8, 16.342, 17.268], [-14.584, 26.468, 17.268], [-9.616, 16.964, 17.296], [-12.159, 21.631, 17.319], [-9.228, 21.172, 17.318], [-15.341, 22.271, 17.294], [-7.939, 18.863, 17.197], [-5.029, 18.123, 17.344], [-10.912, 19.284, 17.227], [-13.449, 23.942, 17.198], [-10.475, 23.519, 17.227], [-16.355, 24.687, 17.343], [-6.56, 18.432, 19.343], [-7.124, 14.26, 19.387], [-9.463, 19.018, 19.312], [-11.924, 23.778, 19.313], [-12.478, 19.615, 19.302], [-14.829, 24.363, 19.344], [-8.279, 16.606, 19.376], [-5.34, 16.044, 19.342], [-7.7, 20.831, 19.317], [-13.688, 21.966, 19.316], [-10.693, 21.398, 19.376], [-13.109, 26.187, 19.376], [-6.827, 16.344, 21.411], [-14.559, 26.455, 21.411], [-9.801, 16.939, 21.411], [-12.18, 21.697, 21.411], [-9.206, 21.102, 21.411], [-15.154, 22.292, 21.411], [-8.017, 18.723, 21.411], [-5.043, 18.129, 21.411], [-10.99, 19.318, 21.411], [-13.369, 24.076, 21.411], [-10.396, 23.482, 21.411], [-16.343, 24.671, 21.411], [-6.53, 18.426, 23.508], [-7.124, 14.263, 23.508], [-9.504, 19.021, 23.508], [-11.883, 23.779, 23.508], [-12.477, 19.616, 23.508], [-14.856, 24.374, 23.508], [-8.314, 16.642, 23.508], [-5.34, 16.047, 23.508], [-7.719, 20.805, 23.508], [-13.667, 21.995, 23.508], [-10.693, 21.4, 23.508], [-13.072, 26.158, 23.508]]}, "run_times": ["search of a film's placings with PET-MAD (120 atoms): 131 s on 16 vCPUs (AMD EPYC).", "r²SCAN+rVV10 relaxation of a slab, 5 runs (48 to 120 atoms): 42 to 556 s each on 16 vCPUs (AMD EPYC).", "r²SCAN+rVV10 levels of a slab (120 atoms): 156 s on 16 vCPUs (AMD EPYC)."]}